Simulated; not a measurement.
{"formula": "NbCr2", "space_group": "Fd-3m", "property": "the elastic constants, and the bulk, shear and Young's moduli", "method": {"name": "small strains, starting from the crystal as relaxed in SCAN", "program": "VASP 6.6.1", "run_in": "SCAN", "as_run": ["VASP strained the relaxed crystal, in SCAN."], "in_general": "The cell is strained slightly along each independent direction, its atoms are relaxed, and the elastic constants are read from the stresses, in the ground state's own method and magnetic order. The moduli are Hill's means for a dense polycrystal at 0 K. They say how a perfect crystal gives at first, and nothing of when it yields or breaks. Our DFT code, VASP or ABINIT gives the forces and stresses, and our own scripts fit the constants to them. Outside our DFT code they also relax the atoms, and they correct VASP's stress for its cutoff."}, "notes": ["VASP strained the relaxed crystal, in SCAN."], "values": {"bulk_modulus_in_GPa": 248, "shear_modulus_in_GPa": 53, "Young's_modulus_in_GPa": 149}, "structure": {"origin_choice": 2, "cell": {"a": 6.896}, "sites": [["Nb", "8a", 0.125, 0.125, 0.125], ["Cr", "16d", 0.5, 0.5, 0.5]], "relaxed_in": "SCAN", "starting_structure": "a measured one from the Crystallography Open Database"}, "notes_on_the_results": {"notes": ["Elastic constants in GPa (atoms relaxed under strains of about 2%): C₁₁ = 300, C₁₂ = 222, C₄₄ = 65.4.", "A polycrystal, by Hill's mean: bulk modulus 248 GPa, shear modulus 53.1 GPa, Young's modulus 149 GPa, Poisson's ratio 0.40."]}, "run_times": {"this_calculation": ["The learned potential PET-OMat, finite-difference Hessian to precondition DFT's relaxation, 2 runs (6 atoms): 7 to 8 s each on 4 vCPUs (Intel Xeon).", "VASP, SCAN relaxation in a fixed cell for the elastic constants (6 atoms, 14×14×14 k-mesh, 4 steps): 21 min on 32 vCPUs (AMD EPYC).", "VASP, SCAN relaxation in a fixed cell for the elastic constants (6 atoms, 14×14×14 k-mesh, 3 steps): 29 min on 16 vCPUs (AMD EPYC).", "Together these used 19 vCPU-hours."]}}